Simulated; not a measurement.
{"formula": "CsLuMnSe3", "space_group": "Cmcm", "property": "Bader charges", "method": {"name": "r²SCAN+rVV10, with Bader's analysis of the density", "program": "our DFT code", "known_error": "In our tests on over 100 crystals, our DFT code's and VASP's mean charges of an element differed by 0.01 e in the median, and by about 0.3 e at most, in perchlorates, where our DFT code's match a calculation with all the electrons."}, "notes": ["A Bader charge is not an oxidation state: in a salt it's usually smaller, and in an alloy it also counts how the atoms share the space.", "Our own script averages the atoms' charges, and gives any maximum of the density on a bond between two like atoms of a non-metal or metalloid to those atoms.", "The remaining notes are on the crystal's structure and ground state.", "Without a U, the gap in r²SCAN+rVV10 of a compound with moments on an open d shell can be several times too narrow.", "r²SCAN+rVV10 can choose the wrong magnetic order, or give one to a crystal that really has none."], "structure": {"cell": {"a": 4.098, "b": 15.82, "c": 10.822}, "sites": [["Cs", "4c", 0, 0.2596, 0.25], ["Lu", "4a", 0, 0, 0], ["Mn", "4c", 0, 0.5409, 0.25], ["Se", "4c", 0, 0.9468, 0.25], ["Se", "8f", 0, 0.3822, 0.551]], "relaxed_in": "r²SCAN+rVV10", "starting_structure": "a calculated one, made by putting other elements into a structure from the Materials Project or the Crystallography Open Database and relaxing it with the learned potential PET-OMat"}, "values": {"mean_charges_e": {"Cs": 0.81, "Lu": 1.91, "Mn": 1.03, "Se": -1.25}, "mean_basin_volumes_Å3": {"Cs": 37.3, "Lu": 14.5, "Mn": 14.0, "Se": 36.5}}, "ground_state": {"method": "r²SCAN+rVV10", "program": "our DFT code", "energy_above_hull_meV_per_atom": 0, "magnetic_order": "antiferromagnetic"}, "run_times": {"this_property": ["Our DFT code, r²SCAN+rVV10 single point with Bader charges (24 atoms, 60 k-points, spin-polarised): 2.3 min on 16 vCPUs (Intel Xeon)."]}}